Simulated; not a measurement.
{"formula": "Mg2Zn3Al", "space_group": "R-3m", "property": "relaxed structure and formation energy", "method": {"name": "r²SCAN", "program": "dft", "known_error": "On alloys and other crystals with few anions or none in our tests, it missed measured formation enthalpies by 0.05 eV per atom and volumes by 1.5% on average. Its competing phases and elements may have used any of our builds. Put on one zero, their energies agreed within 0.13 meV per atom in nine of ten, but about one magnetic run in fifty ended in another state."}, "notes": ["A learned potential took the relaxation's first steps, and DFT finished it. No distortion of lower symmetry was looked for, except any that an order of spins or orbitals brings, so the crystal may be unstable against one.", "The hull is built from a list of measured and predicted phases of these elements, in the same method. Most of those were relaxed by a learned potential and then loosely by DFT, which in a few left the potential's cell as it was.", "The states at the Fermi level are averaged over about 0.1 eV.", "The formation energy is relative to hcp Mg, hcp Zn and fcc Al.", "Our list of phases has no other structure of this formula, so none was compared."], "structure": {"cell": {"a": 5.217, "c": 12.709}, "sites": [["Mg", "6c", 0, 0, 0.3746], ["Zn", "9d", 0.5, 0, 0.5], ["Al", "3a", 0, 0, 0]], "relaxed_in": "r²SCAN", "before_relaxation": {"source": "a calculated one from the Alexandria database", "space_group": "R-3m", "cell": {"a": 5.279, "c": 12.896}, "sites": [["Mg", "6c", 0, 0, 0.3745], ["Zn", "9d", 0.5, 0, 0.5], ["Al", "3a", 0, 0, 0]]}}, "values": {"formation_energy_eV_per_atom": -0.1, "energy_above_hull_meV_per_atom": 27, "cohesive_energy_eV_per_atom": 2.0, "band_gap_eV": 0.0, "states_at_fermi_level_per_eV_per_atom": 0.31, "unenhanced_sommerfeld_coefficient_mJ_per_K2_per_mol_of_atoms": 0.72, "density_g_per_cm3": 4.52, "volume_Å3_per_atom": 16.64, "magnetic_order": "none", "dimensions_of_bonding": 3, "is_polar": false, "nearest_neighbours_Å": {"Zn–Al": 2.6, "Mg–Zn": 3.04}, "neighbours": {"Mg": "9 Zn (3 at 3.04 and 6 at 3.06 Å), 3 Al at 3.06 Å and 4 Mg at 3.19 Å", "Zn": "2 Al at 2.60 Å, 4 Zn at 2.61 Å and 6 Mg (2 at 3.04 and 4 at 3.06 Å) [icosahedron]", "Al": "6 Zn at 2.60 Å and 6 Mg at 3.06 Å [icosahedron]"}, "lowest_mixture_of_other_formulas": [{"formula": "MgZn2", "space_group": "P6_3/mmc", "share_of_atoms": 0.75, "formation_energy_eV_per_atom": -0.165, "structure_is_from": "the Materials Project"}, {"formula": "MgAl2", "space_group": "P6_3/mmc", "share_of_atoms": 0.25, "formation_energy_eV_per_atom": -0.012, "structure_is_from": "the Materials Project"}], "energy_above_that_mixture_meV_per_atom": 27}, "notes_on_the_results": {"notes": ["The relaxed crystal is itself among the listed phases, one from Alexandria.", "No lower state came from starting with parallel spins."]}, "run_times": {"relaxation_and_ground_state": ["The learned potential PET-MAD, first guess at the structure, which DFT may not use (6 atoms): 8 s on 4 vCPUs (AMD EPYC).", "r²SCAN single point, 5 runs (6 atoms): from 4 s (7×7×7 k-mesh, light settings) to 10 s (7×7×7 k-mesh, spin-polarised, light settings) on 4 vCPUs (Intel Xeon), summing to 39 s.", "r²SCAN relaxation, 2 runs (6 atoms): 21 s (1,024 k-points, 5 steps) and 23 s (7×7×7 k-mesh, 6 steps) on 4 vCPUs.", "r²SCAN single point with band energies (6 atoms, 432 k-points, bands at 247 k-points): 11 s on 4 vCPUs (Intel Xeon 6975P-C).", "Together these used 6.8 vCPU-minutes."]}}